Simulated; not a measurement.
{"formula": "K2Li2NpSe4", "space_group": "C2/m", "property": "effective masses", "method": {"name": "r²SCAN+rVV10 without spin–orbit coupling or phonons, as the bare bands' conductivity masses, averaged over each edge's carriers at 300 K", "program": "The DFT code and BoltzTraP2 26.3.1", "known_error": "We have no test on magnets or on bands as narrow as its electrons', whose masses depend strongly on the functional, and whose real carriers often hop as small polarons."}, "notes": ["A carrier's mass is the harmonic mean over directions.", "The distance to the next band is the least at one k-point, among the states within 0.1 eV of the edge.", "The masses are averaged over magnetic domains.", "The moments are held in their order, which a real crystal may have lost at 300 K. Another order, even of nearly the same energy, can halve or double a heavy mass.", "Values are capped at 50 mₑ. A heavier mass is only rough, and the interpolation's noise can make it far too light.", "In reality an actinide's 5f bands are much changed by spin–orbit coupling and by correlation, which are left out, so the figures for any edge that is made of them are only a rough guide.", "The remaining notes are on the crystal's structure and ground state.", "A partly filled 5f shell has several states in r²SCAN, and a calculation can end in one that is up to 0.1 eV per atom above the lowest, with another gap and another ranking of the magnetic orders.", "The ground state's moments on neptunium are the spins alone, without the orbital moments that spin–orbit coupling brings. The real moments on neptunium, and their order, may be quite different, or they may vanish.", "r²SCAN puts the filled 5f levels of neptunium too high and the empty ones too low, so the real gap may be much wider than r²SCAN's.", "With spin–orbit coupling a gap in r²SCAN+rVV10 is usually too narrow, so it needn't be nearer the real one than the gap without.", "r²SCAN+rVV10 can choose the wrong magnetic order, or give one to a crystal that really has none."], "caution": "Some of these results are doubtful; see the notes after them.", "values": {"electron_mass_mₑ": 6.1, "electron_masses_by_direction_mₑ": {"along b": 2.2, "at 4° from a": 48, "at 4° from the normal to the ab plane": "over 50"}, "electron_density_of_states_mass_mₑ": 11, "effective_density_of_conduction_states_at_300_K_per_cm3": 9.1e+20, "distance_to_the_next_conduction_band_of_its_spin_eV": 0.01, "hole_mass_mₑ": 1.9, "hole_masses_by_direction_mₑ": {"along b": 1.0, "at 17° from [10−1]": 2.5, "at 21° from [101]": 5.5}, "hole_density_of_states_mass_mₑ": 2.0, "effective_density_of_valence_states_at_300_K_per_cm3": 7.2e+19, "distance_to_the_next_valence_band_of_its_spin_eV": 0.08}, "structure": {"cell": {"a": 15.249, "b": 4.211, "c": 7.707, "beta": 110.53}, "sites": [["K", "4i", 0.1377, 0, 0.5623], ["Li", "4i", 0.317, 0, 0.0108], ["Np", "2a", 0, 0, 0], ["Se", "4i", 0.1965, 0, 0.1776], ["Se", "4i", 0.4836, 0, 0.2378]], "relaxed_in": "r²SCAN+rVV10", "starting_structure": "a calculated one from the Alexandria database"}, "ground_state": {"method": "r²SCAN+rVV10", "program": "dft", "energy_above_hull_meV_per_atom": 0, "magnetic_order": "antiferromagnetic"}, "notes_on_the_results": {"notes": ["Electrons: 2.18 mₑ along b, 48.4 at 4° from a and 110 at 4° from the normal to the ab plane, with a harmonic mean of 6.14. Their density-of-states mass, with all bands and valleys, is 11.0 mₑ. At the edge's own wavevector, the next band of its spin lies 0.23 eV higher. Among the states within 0.1 eV of the edge, that vertical distance falls to about 0.01 eV.", "The gap of these bands, 1.23 eV, is well under HSE06's, 2.30, so their edges may be other states than the real ones, or have other shapes.", "The magnetic cell is twice as large as the crystal's primitive cell. That folds the bands, so the next band can be the same one, brought from another wavevector."]}, "run_times": {"this_property": ["r²SCAN+rVV10 single point with band energies, 6 runs (18 atoms, 100 k-points, spin-polarised): from 2.8 min (bands at 1 k-point) to 5.8 min (bands at 320 k-points) on 16 vCPUs, summing to 25 min.", "BoltzTraP2, band interpolation and Boltzmann transport (18 atoms, 16 bands, 420 irreducible k-points): 10 s on 4 vCPUs (Intel Xeon).", "Together these used 6.7 vCPU-hours."]}}